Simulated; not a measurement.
{"step": "Ni(EtCp)* → Ni* + (EtCp)*", "abbreviations": {"EtCp": "ethylcyclopentadienyl, C7H9"}, "face": "NiAl(100)", "about": "Part of a network of reactions for the thermal atomic layer deposition of NiAl on itself. The slab was cut from the crystal at rev-vdW-DF2's lattice (a = 2.881 Å), and is 8.6 Å thick, with its lowest 57% of atoms held and Al outermost. In rev-vdW-DF2 its surface energy is 26% above that of the lowest face that was tried, (110), at chemical potentials midway between those of the film's equilibria with its two neighbouring solids. In rev-vdW-DF2's tests of this slab with Cl, CO and an adatom, a finer k-mesh than the energies' moved an energy of adsorption by up to 0.02 eV (1.4%), a wider cell (where the site was the same) by 0.007 eV (0.4%), and more held layers by 0.03 eV (1.9%), where the percentages are of those energies' mean size.", "method": "Plane-wave PAW DFT in our DFT code. rev-vdW-DF2 made the structures and vibrations, from starts that learned potentials proposed, and r²SCAN+rVV10, optB88-vdW and RPBE are single points on those structures. optB88-vdW is close kin to rev-vdW-DF2, so their agreement shows little, and RPBE has no dispersion, so it binds large fragments too weakly. A star marks what is adsorbed. Each fragment is alone in its cell on a clean face, where a film that grows is crowded and rough. Energies are electronic, with no zero-point energy unless they say so. The slab is Al48Ni36, with its lowest 48 atoms held, in a cell of 1.00 nm² by 27.5 Å, with a dipole correction. Its k-mesh is 2×2 shifted for structures and 3×3 shifted for energies, which are extrapolated from a Gaussian smearing of 0.2 eV. Each energy had a search for lower electronic states. rev-vdW-DF2's also tested for a magnet, and the other methods have spin only where it found one. Wavenumbers are with the slab held still, so by the reduced mass the stretch of a bond to one of its atoms is too low, by up to about half where that atom is much the lighter. Reactants and products are each at their lowest found, and apart, from runs that aren't among those timed here. Atoms count as bonded within 1.22 times the sum of their covalent radii plus 0.1 Å, and hollows of different stacking aren't told apart.", "search": "The learned potential PET-MAD began 32 scans, and refined the lowest, which it also tried at 24 other places. Another learned potential climbed from 32 copies of the lowest tops. DFT tried 2 of the lowest paths, and a lower one may exist. Moves between sites and conformers are taken to be faster than the step. One calculator jumped between all these structures, which is the likely cause of any warning on its trajectory's energy.", "known_errors": ["Against 15 barriers of small molecules on Ru, Rh, Ir and NiAl, derived from measurements (three are those of functionals that match molecular beams, one of them RPBE), the mean absolute error was 0.41 eV (46% of the mean size) in rev-vdW-DF2, 0.50 (55%) in r²SCAN+rVV10, 0.35 (39%) in optB88-vdW and 0.16 (18%) in RPBE. On average rev-vdW-DF2 put the 7 from the gas 0.56 eV (77%) too low, the 5 splittings on the surface 0.29 eV (31%) too low and the 3 recombinations 0.28 eV (22%) too high. In rev-vdW-DF2, 29 differences between them of over 0.2 eV (0.87 on average) were 58% off, and 86% had the right sign. So rev-vdW-DF2 missed our pass mark (0.2 eV and 25%, with differences under 50% off and 85% right in sign). RPBE met it. Trends between faces are barely tested. No measured case had a halogen, a precursor or a large ligand, or was on Mo or a silicide.", "In all 26 whole reactions that were checked against tabulated enthalpies (of metal halides, carbonyls and RuO₄), all four methods put the way from the gaseous precursor to the film too far uphill, by a mean 1.6 to 1.9 eV a molecule (47% to 57% of the mean size). Their spread doesn't show this error, and how it's shared among the steps is unknown.", "A random 162 steps were searched again on PET-MAD alone, about three times as hard and from another seed. In rev-vdW-DF2 its top was over 0.1 eV lower (about 14% of a typical barrier) in 24, and that much higher in 11. Only 10 of the lower ones were converged saddles that lead to the products, and those were at most 0.5 eV lower.", "As a test of the program alone, VASP made r²SCAN+rVV10 single points on the same structures for 1099 steps of smaller fragments without spin. Its barriers differed from our DFT code's by a mean 0.004 eV (0.6% of their mean size), and by at most 0.03."], "outcome": "The top is a saddle that was converged on DFT's forces, with a negative curvature along its mode. DFT relaxations from its two sides gave the structures before and after it. Those could stop at 0.05 eV/Å, so either may be a shelf and no true minimum.", "reaction_energy_eV": {"rev-vdW-DF2": -0.03, "r²SCAN+rVV10": 0.27, "optB88-vdW": -0.17, "RPBE": 0.18, "range": "0.44 eV, 271% of their mean size (0.44 eV without RPBE)", "signs": "differ"}, "in_rev-vdW-DF2": {"apart": {"Ni(EtCp)*": "Ni to 4 Al and 1 Ni", "Ni*": "Ni to 4 Al", "(EtCp)*": "C to 1 Al (×4)"}, "along_the_path": {"before": {"eV_against_the_top_on_the_structures_mesh": -1.18, "parting_Ni1–C10_Å": 2.04, "bonded": "Ni to 4 Al and 1 Ni; C to 1 Al (×3)"}, "top": {"eV_against_the_top_on_the_structures_mesh": 0.0, "parting_Ni1–C10_Å": 3.15, "bonded": "Ni to 2 Al; C to 1 Al (×4)"}, "after": {"eV_against_the_top_on_the_structures_mesh": -1.33, "parting_Ni1–C10_Å": 4.75, "bonded": "Ni to 4 Al; C to 1 Al (×4)"}}, "at_the_top": {"bonds_to_the_slab_Å": {"Ni1–Al(s)": [2.25, 2.26], "C10–Al(s)": [2.12], "C12–Al(s)": [2.04], "C14–Al(s)": [2.03], "C16–Al(s)": [2.25]}, "own_bonds_Å": {"C2–C6": 1.54, "C6–C9": 1.49, "C9–C10": 1.44, "C10–C12": 1.55, "C12–C14": 1.58, "C9–C16": 1.4, "C14–C16": 1.52}, "bader_charge_e": -3.12, "bader_charges_e": {"Ni1": -1.04, "C2": 0.04, "C6": 0.04, "C9": -0.06, "C10": -0.51, "C12": -0.59, "C14": -0.58, "C16": -0.41}, "work_function_eV": {"clean": 4.22, "with_it": 3.7}, "largest_move_of_a_slab_atom_Å": 0.18, "wavenumbers_cm-1": "75i 56 73 85 148 154 176 195 202 205 264 369 378 485 534 582 632 677 749 782 795 834 873 905 947 953 972 1009 1018 1031 1109 1169 1179 1194 1229 1276 1342 1360 1419 1438 1443 1459 2884 2895 2918 2931 2934 2950 3019 3020 3033", "structure_Å": "Ni1 0.00 0.00 1.71; C2 1.95 -4.55 4.55; H3 1.42 -5.40 5.01; H4 2.95 -4.48 5.00; H5 1.40 -3.63 4.81; C6 2.03 -4.73 3.03; H7 2.56 -5.68 2.80; H8 1.01 -4.83 2.62; C9 2.73 -3.58 2.40; C10 2.09 -2.34 2.05; H11 1.19 -2.08 2.64; C12 3.20 -1.26 1.90; H13 3.18 -0.56 2.77; C14 4.55 -2.08 1.89; H15 5.23 -1.76 2.69; C16 4.10 -3.52 2.12; H17 4.79 -4.28 2.51; Al(s) -1.06 -1.04 0.00; Al(s) 0.55 1.35 0.00; Al(s) 1.38 -2.64 0.07; Al(s) 2.97 -0.29 0.12; Al(s) 5.40 -1.88 0.06; Al(s) 3.83 -4.28 0.02"}}, "run_times": ["a search for a fragment's poses with the learned potential PET-MAD (101 atoms): 743 s on 16 vCPUs (AMD EPYC).", "a search for a step's saddles with the learned potential PET-MAD (101 atoms): 2,386 s on 16 vCPUs (AMD EPYC).", "rev-vdW-DF2 search for a saddle and its ends in our DFT code, with the learned potential PET-MAD choosing the steps, 3 runs (101 atoms): 501 to 1,691 s each on 16 vCPUs (AMD EPYC, Intel Xeon).", "rev-vdW-DF2 relaxation of a slab in our DFT code (84 atoms): 53 s on 16 vCPUs (Intel Xeon).", "rev-vdW-DF2 single point on a slab in our DFT code, with a search for lower electronic states, 3 runs (84 to 101 atoms): 37 to 256 s each on 16 vCPUs (AMD EPYC, Intel Xeon).", "r²SCAN+rVV10 single point on a slab in our DFT code, with a search for lower electronic states, 2 runs (84 to 101 atoms): 130 to 222 s each on 16 vCPUs (AMD EPYC, Intel Xeon).", "optB88-vdW single point on a slab in our DFT code, with a search for lower electronic states, 2 runs (84 to 101 atoms): 73 to 147 s each on 16 vCPUs (Intel Xeon).", "RPBE single point on a slab in our DFT code, with a search for lower electronic states, 2 runs (84 to 101 atoms): 39 to 44 s each on 16 vCPUs (AMD EPYC, Intel Xeon).", "searches for saddles and their ends with a learned potential, and not DFT (101 atoms): 13 s on one shared H100.", "rev-vdW-DF2 relaxation of a held top in our DFT code, with the learned potential PET-MAD choosing the steps (101 atoms): 73 s on 16 vCPUs (AMD EPYC).", "rev-vdW-DF2 force constants of an adsorbate by finite differences in our DFT code, 3 runs (101 atoms): 700 to 1,040 s each on 16 vCPUs (Intel Xeon)."]}